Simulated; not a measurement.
{"formula": "Li3SbS4", "space_group": "Pmn2_1", "property": "effective masses", "method": {"name": "r²SCAN without spin–orbit coupling or phonons, as the bare bands' conductivity masses, averaged over each edge's carriers at 300 K", "program": "The DFT code and BoltzTraP2 26.3.1", "known_error": "In our tests against HSE06 with spin–orbit coupling, r²SCAN's mean masses were 8% off for the electrons of 12 semiconductors and 13% off for the holes of nine, which were mostly too light."}, "notes": ["A carrier's mass is the harmonic mean over directions.", "The distance to the next band is the least at one k-point, among the states within 0.1 eV of the edge.", "Spin–orbit coupling on its heavy atoms can change the masses markedly.", "Coordinates of k are in the reciprocal axes of the conventional cell.", "The remaining notes are on the crystal's structure and ground state.", "The gap in r²SCAN is typically 20 to 30% too narrow, by our tests."], "caution": "Some of these results are doubtful; see the notes after them.", "structure": {"cell": {"a": 7.972, "b": 6.857, "c": 6.423}, "sites": [["Li", "2a", 0, 0.155, 0], ["Li", "4b", 0.2463, 0.3265, 0.4953], ["Sb", "2a", 0, 0.828, 0.4925], ["S", "2a", 0, 0.1496, 0.6155], ["S", "2a", 0, 0.8199, 0.1269], ["S", "4b", 0.2407, 0.6669, 0.6135]], "relaxed_in": "r²SCAN", "starting_structure": "a calculated one from the Materials Project"}, "values": {"electron_mass_mₑ": 1.1, "electron_masses_by_direction_mₑ": {"along a": 0.67, "along c": 1.0, "along b": 5.8}, "electron_density_of_states_mass_mₑ": 2.5, "effective_density_of_conduction_states_at_300_K_per_cm3": 9.9e+19, "conduction_bottom_at": "near k = (0, 0, 0.37)", "distance_to_the_next_conduction_band_eV": 0.0, "hole_mass_mₑ": 2.5, "hole_masses_by_direction_mₑ": {"along c": 2.0, "along a": 2.0, "along b": 4.4}, "hole_density_of_states_mass_mₑ": 3.1, "effective_density_of_valence_states_at_300_K_per_cm3": 1.4e+20, "valence_top_at": "zone-boundary point k = (0, 0.5, 0)", "distance_to_the_next_valence_band_eV": 0.0}, "ground_state": {"method": "r²SCAN", "program": "dft", "energy_above_hull_meV_per_atom": 0, "magnetic_order": "none"}, "notes_on_the_results": {"notes": ["HSE06 puts the valence top at Γ, so the holes' masses may differ from these."]}, "run_times": {"this_property": ["r²SCAN single point with band energies, 6 runs (16 atoms, 36 k-points): from 8 s (bands at 244 k-points) to 36 s (bands at 320 k-points) on 16 vCPUs, summing to 2.2 min.", "BoltzTraP2, band interpolation and Boltzmann transport (16 atoms, 8 bands, 584 irreducible k-points): 13 s on 4 vCPUs (AMD EPYC).", "Together these used 36 vCPU-minutes."]}}